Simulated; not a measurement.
{"formula": "Rb4B9S9", "space_group": "P-1", "property": "surface energy and band edges", "of": {"face": "(0 0 1)", "termination": "Rb, with S at 0.80 Å beneath it as cut"}, "method": {"name": "r²SCAN on a slab, with HSE06 for the band edges that are marked so", "program": "dft", "known_error": "In our tests on ten faces, ionisation energies were on average 0.4 eV off in HSE06 and 0.8 in r²SCAN, and up to 1.1 and 1.7 too low (MgO), and seven faces' affinities 0.3 and 0.4 eV off on average, and up to 0.9 and 1.2; the surface energy is untested."}, "notes": ["The cut isn't flat, but goes round some atoms.", "The cut breaks 14.4 Rb–S (3.32 to 3.68 Å) bonds per nm², for the two new faces together.", "The slab is bare and stoichiometric. A learned potential (PET-OMat) chose its cut and starting positions, from which r²SCAN relaxed it, with its middle held. A reconstruction may have been missed.", "The remaining notes are on the crystal's structure and ground state.", "The gap in r²SCAN is typically 20 to 30% too narrow, by our tests."], "structure": {"cell": {"a": 10.089, "b": 10.194, "c": 10.687, "alpha": 91.57, "beta": 104.69, "gamma": 109.38}, "sites": [["Rb", "2i", 0.1144, 0.376, 0.1305], ["Rb", "2i", 0.1446, 0.007, 0.3728], ["Rb", "2i", 0.253, 0.6226, 0.4716], ["Rb", "2i", 0.3188, 0.3808, 0.7529], ["B", "2i", 0.135, 0.8179, 0.6862], ["B", "2i", 0.1675, 0.763, 0.1444], ["B", "2i", 0.3315, 0.9667, 0.0179], ["B", "2i", 0.368, 0.8558, 0.9122], ["B", "2i", 0.373, 0.0245, 0.8721], ["B", "2i", 0.4253, 0.2609, 0.2532], ["B", "2i", 0.438, 0.8636, 0.0839], ["B", "2i", 0.4503, 0.1416, 0.0211], ["B", "2i", 0.4902, 0.041, 0.1489], ["S", "2i", 0.0171, 0.2604, 0.4508], ["S", "2i", 0.0231, 0.6593, 0.2033], ["S", "2i", 0.1514, 0.9105, 0.0534], ["S", "2i", 0.2152, 0.7121, 0.7982], ["S", "2i", 0.2209, 0.0121, 0.7246], ["S", "2i", 0.3394, 0.7246, 0.1707], ["S", "2i", 0.4038, 0.3754, 0.3661], ["S", "2i", 0.4057, 0.2915, 0.0794], ["S", "2i", 0.4738, 0.1076, 0.3053]], "relaxed_in": "r²SCAN", "starting_structure": "a measured one from the Crystallography Open Database", "slab": {"atoms": 132, "thickness_A": 30.8, "surface_cell": {"a": 10.09, "b": 10.19, "gamma": 109.4}}}, "values": {"surface_energy_J_per_m2": 0.17, "ionisation_energy_eV": 4.33, "electron_affinity_eV": 0.9, "ionisation_energy_hse06_eV": 4.73, "electron_affinity_hse06_eV": 0.68, "gap_at_face_eV": 3.43, "tensile_surface_stress_averaged_over_directions_N_per_m": -0.1, "outer_atoms_move_out_from_slab_middle_A": {"Rb": -0.1}}, "ground_state": {"method": "r²SCAN", "program": "dft", "energy_above_hull_meV_per_atom": 0, "magnetic_order": "none"}, "notes_on_the_results": {"notes": ["Another cut of this face gives 0.17 J/m²."]}, "run_times": {"this_property": ["The learned potential PET-OMat, first guess at the structure, which DFT may not use (44 atoms): 15 s on 4 vCPUs (Intel Xeon).", "The learned potential PET-OMat, screening and relaxations of candidate slabs, 4 runs: from 2.3 min (at most 128 atoms, 1 face) to 9.5 min (at most 128 atoms, 12 faces) on 16 vCPUs, summing to 19 min.", "r²SCAN relaxation in a fixed cell, 8 runs (4 k-points, cell with vacuum): from 36 s (88 atoms, 5 steps) to 81 s (132 atoms, 6 steps) on 16 vCPUs, summing to 7.7 min.", "r²SCAN single point, 15 runs: from 9 s (44 atoms, 12 k-points) to 46 s (132 atoms, 4 k-points, cell with vacuum) on 16 vCPUs, summing to 6.8 min.", "r²SCAN single point with band energies, 5 runs: from 9 s (44 atoms, 8 k-points, bands at 1 k-point) to 2.4 min (132 atoms, 4 k-points, bands at 14 k-points, cell with vacuum) on 16 vCPUs (AMD EPYC), summing to 8.3 min.", "HSE06 single point with band energies (44 atoms, 8 k-points, bands at 2 k-points): 35 s on 32 vCPUs (Intel Xeon).", "HSE06 single point, 4 runs (88 atoms, 4 k-points, cell with vacuum): 2.6 to 3.9 min each on 16 vCPUs, summing to 12 min.", "Together these used 15 vCPU-hours.", "These runs were for 4 cuts of its faces together."]}}